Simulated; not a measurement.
{"formula": "CuMnGaS3", "space_group": "Cm", "property": "dielectric response", "method": {"name": "r²SCAN finite displacements for the vibrations and the Born charges, by forces and Berry phases, and HSE06 perturbation theory for the electronic permittivity, at 0 K, in its magnetic order and averaged over that order's domains", "program": "dft", "known_error": "In our tests of this method on magnetic insulators in which HSE06 gave a value, most of them with a U, the electronic permittivity was typically 5% from the measured one (12 crystals, whose mean errors reached 10%), and the static one typically 7% (15, many measured at room temperature, whose mean errors reached 21%)."}, "notes": ["Perturbation theory here doesn't take r²SCAN with spin, so the electronic permittivity is HSE06's, on the same structure.", "The indices and the reflectance, at normal incidence, hold well below the gap and above the vibrations, and the polarisability is by Clausius and Mossotti's relation. A single permittivity is a mean over directions, and the single index and the reflectance follow from the mean electronic permittivity. The principal indices are listed lowest first, and the birefringence is their spread.", "Tensors have x along a and y in the plane of a and b, and a Born tensor is that of the atom at its site's listed position, with a row for each direction of the field. An element's sites are numbered in the structure's order.", "The listed frequencies are harmonic, at Γ and transverse, with each degenerate set given once. Stability away from Γ wasn't calculated.", "The static permittivity is for a cell that keeps its shape, so it leaves out any part from a piezoelectric strain.", "The remaining notes are on the crystal's structure and ground state.", "r²SCAN can choose the wrong magnetic order, or give one to a crystal that really has none."], "caution": "Some of these results are doubtful; see the notes after them.", "structure": {"cell": {"a": 12.643, "b": 3.772, "c": 5.437, "beta": 115.43}, "sites": [["Cu", "2a", 0, 0, 0], ["Mn", "2a", 0.3341, 0, 0.3293], ["Ga", "2a", 0.6611, 0, 0.6416], ["S", "2a", 0.1595, 0, 0.8954], ["S", "2a", 0.5026, 0, 0.2397], ["S", "2a", 0.8321, 0, 0.5958]], "relaxed_in": "r²SCAN", "starting_structure": "a calculated one, made by putting other elements into a structure from the Materials Project or the Crystallography Open Database and relaxing it with the learned potential PET-OMat"}, "values": {"static_permittivity": 8.46, "electronic_permittivity": 5.94, "ionic_permittivity": 2.52, "refractive_index": 2.44, "principal_refractive_indices": [2.419, 2.439, 2.457], "birefringence": 0.038, "reflectance_below_the_gap": 0.175, "electronic_polarisability_Å3_per_formula_unit": 17.4, "static_permittivity_tensor": [[8.24, 0, -0.08], [0, 8.99, 0], [-0.08, 0, 8.15]], "electronic_permittivity_tensor": [[5.96, 0, -0.03], [0, 5.85, 0], [-0.03, 0, 6.02]], "born_charges_e": [{"site": "Cu", "mean": 0.64, "tensor": [[0.56, 0, -0.1], [0, 0.73, 0], [0.06, 0, 0.63]]}, {"site": "Mn", "mean": 1.92, "tensor": [[2.02, 0, -0.19], [0, 1.76, 0], [-0.03, 0, 1.98]]}, {"site": "Ga", "mean": 2.74, "tensor": [[2.75, 0, 0.04], [0, 2.9, 0], [0.15, 0, 2.56]]}, {"site": "S1", "mean": -1.86, "tensor": [[-1.09, 0, -0.06], [0, -2.46, 0], [-0.25, 0, -2.03]]}, {"site": "S2", "mean": -1.63, "tensor": [[-2.14, 0, -0.17], [0, -1.08, 0], [-0.29, 0, -1.67]]}, {"site": "S3", "mean": -1.81, "tensor": [[-2.1, 0, 0.48], [0, -1.86, 0], [0.36, 0, -1.47]]}], "infrared_active_frequencies_cm-1": [73, 94, 103, 111, 173, 181, 257, 269, 279, 294, 300, 304, 323, 350, 376], "permittivity_that_each_adds": [0.03, 0.08, 0.0, 0.0, 0.03, 0.0, 0.46, 0.07, 0.47, 0.41, 0.51, 0.06, 0.1, 0.12, 0.17], "other_optical_frequencies_cm-1": [], "highest_polar_longitudinal_frequency_cm-1": 398}, "ground_state": {"method": "r²SCAN", "program": "dft", "energy_above_hull_meV_per_atom": 23, "magnetic_order": "antiferromagnetic"}, "notes_on_the_results": {"notes": ["Of the 2.52 that the ions add to the mean permittivity, 0.51 comes from the vibration at 300 cm⁻¹ (kinetic energy 68% S, 18% Mn and 13% Ga), 0.47 from that at 279 cm⁻¹ (68% S, 17% Mn and 12% Ga) and 0.46 from that at 257 cm⁻¹ (71% S and 21% Cu). The polar vibrations' mean frequency, weighted by what each adds and taken over inverse squares, is 252 cm⁻¹. That leaves out those under 94 cm⁻¹, which together add only 0.03.", "The lowest optical vibration's kinetic energy is 49% Cu, 26% Mn and 23% S, and the highest one's 77% S and 21% Ga.", "Where the gap without exact exchange is narrow or closed, as it is here, HSE06's electronic permittivity can be far off.", "For comparison, the crystal was relaxed again and calculated wholly in PBEsol, with a U of 3.9 eV on Mn. Its volume there is 0.2% smaller. Its gap on the k-mesh is then 0.79 eV. That gives a mean electronic permittivity of 7.62 and a static one of 10.1, with the lowest vibration at 70 cm⁻¹. That relaxation, and any run in PBEsol with phonons or Berry phases, count in this record's times, but not in its values.", "The remaining notes are on the crystal's structure and ground state.", "Without a U, the gap in r²SCAN of a compound with moments on an open d shell can be several times too narrow."]}, "run_times": {"this_property": ["r²SCAN finite-difference Γ-point phonons with their ground state (12 atoms, 100 k-points, spin-polarised): 4.8 min on 16 vCPUs (AMD EPYC).", "r²SCAN single point with Berry-phase polarisation, 37 runs (12 atoms, 210 k-points, spin-polarised): 23 to 55 s each on 16 vCPUs (AMD EPYC), summing to 22 min.", "HSE06 single point (12 atoms, 48 k-points, spin-polarised): 42 s on 16 vCPUs (AMD EPYC).", "HSE06 DFPT permittivity and Born charges with their ground state (12 atoms, 48 k-points, 288-point k-mesh for the field's response in a reduced basis, 12-point k-mesh for the exact exchange in that response, spin-polarised): 59 min on 32 vCPUs (AMD EPYC).", "PBEsol+U single point (12 atoms, 48 k-points, spin-polarised): 15 s on 4 vCPUs (AMD EPYC).", "PBEsol+U single point (12 atoms, 192 k-points, spin-polarised): 19 s on 16 vCPUs (AMD EPYC).", "PBEsol+U relaxation (12 atoms, 96 k-points, spin-polarised, 6 steps): 29 s on 16 vCPUs (AMD EPYC).", "PBEsol+U single point with band energies, 3 runs (12 atoms, 192 k-points, spin-polarised): from 18 s (bands at 15 k-points) to 52 s (bands at 274 k-points) on 16 vCPUs (AMD EPYC), summing to 93 s.", "PBEsol+U DFPT Γ-point phonons, permittivity and Born charges with their ground state (12 atoms, 100 k-points, further k-points of its own for the field's response, spin-polarised): 5.4 min on 16 vCPUs (AMD EPYC).", "Together these used 41 vCPU-hours."]}}